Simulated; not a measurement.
{"title": "Diffusion of Sn through Ti₂AlC, by Al vacancies", "series": ["Guests in Ti₂AlC, on the Al site", "Sn in conducting carbides, on a metal's site"], "method": "Plane-wave PAW DFT in our DFT code, in a neutral periodic cell of the ideal crystal, of fixed size, at 0 K, with no zero-point energy or spin–orbit coupling. The learned potential PET-OMat-S 1.0 proposed starting structures, and gives none of the values. r²SCAN relaxed them with quicker settings: a 2×2×2 k-mesh, a smearing of 0.2 eV, coarser grids, larger cores for a host's late metals, and plane waves that fade out around 390 eV. r²SCAN's energies are single points at those structures, on a 6×6×5 mesh (interpolated from a coarser one) with that cutoff at 390 eV and a search for lower electronic and magnetic states, and are extrapolated from a smearing of 0.1 eV to none. PBEsol, RPBE and optB86b-vdW gave single points on the coarse mesh, with spin only where r²SCAN has moments and with those structures stretched to each one's own lattice, and take r²SCAN's correction for the mesh.", "search": "The potential found 9 forms and tried 36 paths between them. r²SCAN then made 5 relaxations, screened the saddles that could matter by single points, and made 3 climbing-image elastic bands, from bent starts. No saddle's vibrations were calculated. The search allows one vacancy, within 6.1 Å of the guest, and at most one host atom on a wrong site, so it leaves out clusters of vacancies. This is diffusion through the perfect lattice, while in a real film grain boundaries are often much faster.", "definitions": "The migration barrier is the highest saddle of the lowest path found on which the guest can travel without end, over the defect's lowest form. The pair has to travel as a whole, so the vacancy must also get round the guest, or leave it and come back. A binding energy is positive where the two attract. The activation energies are the highest saddle over the lone guest on its site, with and without the cost of making the vacancy, and hold at low temperature while few guests are paired. But where a vacancy costs less than the binding energy, most guests on these sites are paired in equilibrium, so the one with equilibrium vacancies counts from the pair, and equals the migration barrier. Clusters aren't allowed for. A guest that prefers another sort of site has to pay that difference too. A removed host atom joins its own pure element (hexagonal close-packed Ti; face-centred cubic Al; diamond), so energies for different sites aren't for one equilibrium. A relaxation volume is by how much the defect would swell the crystal at a fixed shape (which the bulk modulus also assumes), and directions are on the conventional cell's three axes.", "known_errors": "Against measurements, the main method's activation energies with equilibrium vacancies, taken at a pure element's chemical potential or midway between the two and not at these records' narrower limits, were 51% off on average (2.25 eV, and at worst 101% too high, for Mo in MoSi₂) for 10 cases in TiC, ZrC, NbC, NiAl, MoSi₂, TiSi₂, CoSi₂ and TiN, and 9 were too high. That misses our mark for the values. The other functionals erred alike. The cell's size and the search's limits explain a part. The rest, which wasn't tested, is probably that real samples are off stoichiometry, and diffuse by clusters of defects or along boundaries. So diffusion in a real film may be many decades faster. The barrier wasn't checked apart from the other terms. In tests, a final mesh 1.6 times as dense moved 9 barriers by 0.01 eV on average (0.4% of their size, and 0.03 eV at most), and 21 vacancies' formation energies by 0.03 eV on average (1.4% of their size, and 0.13 eV at most). Cells of twice the size moved 14 barriers by 0.09 eV on average (3.0% of their size, and 0.39 eV at most), and 12 vacancies' formation energies by 0.07 eV on average (2.3% of their size, and 0.29 eV at most). VASP in our DFT code's place moved 7 barriers by 0.01 eV on average (0.3% of their size, and 0.02 eV at most), and 4 vacancies' formation energies by 0.01 eV on average (0.3% of their size, and 0.02 eV at most). The search can miss a lower path or form. Of 53 routes that a test searched again, twice as hard and with other potentials, 4 ended with a saddle or a resting form over 0.1 eV lower, and 2 with one that much higher, by up to 23% of the barrier. Binding energies are less sure in proportion. The denser mesh moved 7 of them by 0.03 eV on average (9% of their size, and 0.06 eV at most), and the larger cells moved 10 by 0.04 eV (10%, and 0.14 eV at most).", "host": {"name": "Ti₂AlC", "structure": "layered MAX phase", "space_group": "P6_3/mmc (194)", "r²SCAN lattice constants, Å": [3.055, 3.055, 13.717], "r²SCAN bulk modulus, GPa": 147, "supercell": "128 sites, at least 12.22 Å from their images", "formation energy, eV per atom": {"r²SCAN": -0.83, "PBEsol": -0.77, "RPBE": -0.74, "optB86b-vdW": -0.77}, "r²SCAN mean Bader charges, e": {"Ti": 1.45, "Al": -0.82, "C": -2.07}}, "values": {"migration barrier, eV": {"r²SCAN": 0.89, "PBEsol": 0.87, "RPBE": 0.82, "optB86b-vdW": 0.82}, "vacancy's formation energy, eV": {"against pure Al": {"r²SCAN": 3.05, "PBEsol": 3.01, "RPBE": 2.76, "optB86b-vdW": 3.0}}, "activation energy with equilibrium vacancies, eV": {"against pure Al": {"r²SCAN": 3.77, "PBEsol": 3.75, "RPBE": 3.44, "optB86b-vdW": 3.68}}, "binding energy of the lowest pair, eV": {"r²SCAN": 0.17, "PBEsol": 0.13, "RPBE": 0.13, "optB86b-vdW": 0.13}, "activation energy at a fixed concentration of vacancies, eV": {"r²SCAN": 0.72, "PBEsol": 0.73, "RPBE": 0.68, "optB86b-vdW": 0.68}, "r²SCAN binding energy of a pair 5.29 Å apart, partly with the quicker settings, eV": 0.0, "the path's highest hop that moves the guest": {"in which": "the guest moves 2.91 Å", "its top over the lowest pair, eV": {"r²SCAN": 0.79, "PBEsol": 0.8, "RPBE": 0.74, "optB86b-vdW": 0.76}}, "directions": "That barrier is for travel within the (0 0 1) plane or any equivalent. No way in all three dimensions was established. A vacancy that goes further than 6.1 Å from the guest wasn't tried, and might open more directions at that barrier.", "agreement": "r²SCAN, PBEsol, RPBE and optB86b-vdW put the migration barrier from 0.82 to 0.89 eV, a spread of 8% of r²SCAN's value."}, "rates": {"about": "Each is log₁₀ of a rate in s⁻¹, as ν exp(−E/kT) with that functional's energy. ν is 4.1 THz, the frequency in a sine-shaped well of the limiting hop's r²SCAN height, length and mass. That leaves out the entropy and the number of equivalent hops, which can add two or more decades, and an error of 0.1 eV is 0.75 decades at 400 °C.", "one pair's passages over the highest saddle": {"100 °C": {"r²SCAN": 0.6, "PBEsol": 0.9, "RPBE": 1.6, "optB86b-vdW": 1.6}, "400 °C": {"r²SCAN": 5.9, "PBEsol": 6.1, "RPBE": 6.5, "optB86b-vdW": 6.5}, "800 °C": {"r²SCAN": 8.4, "PBEsol": 8.5, "RPBE": 8.8, "optB86b-vdW": 8.8}}}, "the lowest form, in r²SCAN": {"form": "The guest is on a site of Al, 0.07 Å from its centre. Empty site: Al (3.0 Å from the guest).", "guest's nearest atoms' distances, Å": {"Ti": [2.86, 2.86, 2.9, 2.9, 2.94, 2.94], "Al": [3.1, 3.15, 3.16, 3.17, 3.2]}, "guest's Bader charge, e": -1.31, "guest's Bader volume, Å³": 30.8, "guest's moment, μB": 0.0, "relaxation volume, Å³": 3.6, "atoms around the guest (x y z from it, Å)": "Ti 1.51 -0.79 -2.29; Ti 1.51 -0.79 2.29; Ti -1.59 -0.83 2.28; Ti -1.59 -0.83 -2.28; Ti -0.05 1.84 2.28; Ti -0.05 1.85 -2.28; Al 3.10 0.08 0.00; Al -1.64 -2.69 0.00; Al 1.53 2.77 0.00; Al -3.17 0.08 0.00; Al -1.62 2.76 0.00"}, "the highest saddle, in r²SCAN": {"on a hop in which": "an atom of Al moves 3.03 Å", "that atom's nearest atoms' distances, Å": {"Al": [2.57, 2.92], "Ti": [2.68, 2.69, 3.05, 3.06, 3.06, 3.06]}, "guest's nearest atoms' distances, Å": {"Ti": [2.87, 2.87, 2.91, 2.91, 2.93, 2.93], "Al": [3.11, 3.13, 3.14, 3.16, 3.16]}, "guest's moment, μB": 0.01, "relaxation volume, Å³": 5.6, "atoms around the guest (x y z from it, Å)": "Ti 1.52 -0.84 2.29; Ti 1.52 -0.85 -2.29; Ti -1.58 -0.86 2.29; Ti -1.58 -0.86 -2.29; Ti -0.02 1.82 2.29; Ti -0.02 1.82 -2.29; Al -1.56 2.68 0.00; Al 3.13 0.07 0.00; Al 1.54 2.74 0.00; Al -3.16 0.05 0.00; Al -1.54 -2.77 0.00"}, "path": {"about": "Energies here are r²SCAN's with the quicker settings, over form A, which is the lowest with the final ones. These hops can be repeated without end, and each round advances the guest by 2.65 Å along [1 -1 0] on average.", "forms": {"A": {"energy, eV": 0.0, "form": "The guest is on a site of Al, 0.07 Å from its centre. Empty site: Al (3.0 Å from the guest)."}, "B": {"energy, eV": 0.17, "form": "The guest is on a site of Al, 0.01 Å from its centre. Empty site: Al (5.3 Å from the guest)."}}, "hops": [{"from": "A", "to": "B", "in which": "an atom of Al moves 3.03 Å", "top, eV": 0.85}, {"from": "B", "to": "A", "in which": "an atom of Al moves 3.03 Å", "top, eV": 0.85}, {"from": "A", "to": "A", "in which": "an atom of Al moves 3.19 Å", "top, eV": 0.83}, {"from": "A", "to": "A", "in which": "the guest moves 2.91 Å", "top, eV": 0.74}]}, "run_times": ["r²SCAN relaxation of the perfect supercell, in our DFT code (128 atoms): 74 s on 16 vCPUs (AMD EPYC).", "r²SCAN single points at the full cutoff, on the fine mesh with a search for lower electronic states, and on the coarse mesh, in our DFT code, 2 runs (127 to 128 atoms): 352 to 357 s each on 32 vCPUs (AMD EPYC).", "single points in PBEsol, RPBE, optB86b-vdW, in our DFT code, 2 runs (127 to 128 atoms): 167 to 175 s each on 8 vCPUs (AMD EPYC).", "relaxations of a reference crystal or molecule in each functional, in our DFT code, 10 runs (1 to 8 atoms): 4 to 49 s each on 8 vCPUs (AMD EPYC, Intel Xeon).", "a search for forms and paths with the learned potential PET-OMat-S 1.0, which only proposes structures (127 atoms): 326 s on 8 vCPUs (Intel Xeon).", "a stretch of the search for the lowest path, which is many r²SCAN relaxations and elastic bands, in our DFT code (127 atoms): 88 s on one H100.", "r²SCAN single points at the full cutoff, on the fine mesh with a search for lower electronic states, and on the coarse mesh, in our DFT code, 5 runs (127 to 128 atoms): 32 to 129 s each on one H100.", "single points in PBEsol, RPBE, optB86b-vdW, in our DFT code, 2 runs (127 to 128 atoms): 18 to 75 s each on one H100.", "a search for single sites' forms with the learned potential PET-OMat-S 1.0, which only proposes structures, 2 runs (127 to 128 atoms): 75 to 171 s each on 4 vCPUs (Intel Xeon).", "r²SCAN relaxations of one site, in our DFT code, 2 runs (127 to 128 atoms): 58 to 98 s each on 8 vCPUs (AMD EPYC)."]}